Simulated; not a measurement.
{"formula": "Nb4Sn2C", "space_group": "Pbam", "property": "Bader charges", "method": {"name": "r²SCAN, with Bader's analysis of the density", "program": "our DFT code", "known_error": "In our tests on over 100 crystals, our DFT code's and VASP's mean charges of an element differed by 0.01 e in the median, and by about 0.3 e at most, in perchlorates, where our DFT code's match a calculation with all the electrons."}, "notes": ["Sites are numbered by element in the order of the structure's list, and are given only where an element's atoms differ by 0.05 e or more.", "A Bader charge is not an oxidation state: in a salt it's usually smaller, and in an alloy it also counts how the atoms share the space.", "Our own script averages the atoms' charges, and gives any maximum of the density on a bond between two like atoms of a non-metal or metalloid to those atoms.", "Electrons between the atoms, as in an electride, count as an atom's unless the density has a maximum there.", "The values leave out spin–orbit coupling."], "structure": {"cell": {"a": 7.298, "b": 10.293, "c": 3.318}, "sites": [["Nb", "4g", 0.1658, 0.0793, 0], ["Nb", "4h", 0.1277, 0.8099, 0.5], ["Sn", "4g", 0.0663, 0.366, 0], ["C", "2b", 0, 0, 0.5]], "relaxed_in": "r²SCAN", "starting_structure": "a calculated one from the Alexandria database"}, "values": {"mean_charges_e": {"Nb": 0.86, "Sn": -0.77, "C": -1.91}, "charges_of_unlike_sites_e": {"Nb1": 0.96, "Nb2": 0.76}, "mean_basin_volumes_Å3": {"Nb": 16.2, "Sn": 24.0, "C": 11.8}}, "ground_state": {"method": "r²SCAN", "program": "our DFT code", "energy_above_hull_meV_per_atom": 47, "magnetic_order": "none"}, "run_times": {"this_property": ["Our DFT code, r²SCAN single point with Bader charges (14 atoms, 384 k-points): 24 s on 16 vCPUs (Intel Xeon)."]}}